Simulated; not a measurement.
{"material": "amorphous C₆₅B₂₈H₇ at 3.063 g/cm³", "nominal_atomic_percent": {"B": 28.0, "C": 65.0, "H": 7.0}, "how_its_cells_were_made": "Learned potentials (NEPs) cooled 6 melts of about 105 atoms (starting temperature 4000 K) at 8.8 to 140 K/ps, at the stated density. Of several coolings of each, the amorphous one of lowest energy was annealed by the learned potential PET-MAD. The amorphous ones were 6 from NEP89. VASP, in r²SCAN+rVV10 without spin, then relaxed each glass's atoms at 0 K. Springs hindered gas molecules from forming while it was hot. The density is an input. So fast a quench leaves far more dangling bonds than a real film has, and the composition may really crystallise or unmix.", "cell": "Number 5 of 6. One cell's values scatter about the glass's.", "atoms_in_the_cell": {"B": 29, "C": 68, "H": 7}, "structure": {"method": "A learned potential's quench, last relaxed in r²SCAN+rVV10 by our DFT code.", "cubic_cell_side_angstrom": 8.511, "positions_angstrom": {"B": [[4.05, 1.85, 5.98], [1.44, 5.39, 3.46], [7.59, 4.28, 2.22], [6.59, 4.8, 3.43], [1.83, 2.39, 6.76], [0.39, 2.72, 4.13], [4.32, 5.59, 7.88], [7.67, 7.11, 3.23], [7.67, 3.35, 5.52], [3.4, 5.35, 1.06], [3.64, 3.22, 8.41], [8.31, 5.0, 3.53], [1.84, 1.5, 0.9], [4.57, 6.6, 4.91], [1.14, 1.54, 5.27], [2.62, 2.87, 1.35], [3.06, 6.12, 4.0], [0.31, 6.12, 1.21], [3.17, 2.36, 2.94], [4.17, 2.1, 1.07], [1.48, 4.26, 7.94], [2.51, 4.62, 4.65], [1.77, 3.05, 5.06], [4.62, 3.63, 3.19], [2.79, 5.8, 7.03], [0.67, 4.35, 4.81], [0.29, 0.66, 2.38], [4.01, 6.91, 0.34], [8.36, 4.67, 7.46]], "C": [[5.26, 7.27, 1.27], [2.49, 4.15, 0.55], [1.26, 7.83, 4.43], [5.63, 1.81, 5.83], [3.17, 5.87, 5.55], [6.89, 4.67, 7.92], [5.73, 5.94, 5.82], [0.47, 0.47, 7.52], [6.94, 1.61, 3.75], [6.09, 5.02, 1.74], [3.15, 3.23, 4.27], [4.84, 7.37, 2.66], [7.9, 7.21, 6.13], [8.37, 1.06, 6.28], [2.96, 8.47, 6.8], [4.01, 8.39, 7.76], [6.73, 2.66, 0.77], [5.89, 3.92, 7.01], [6.25, 2.5, 6.98], [7.82, 8.34, 8.3], [1.9, 6.92, 3.43], [1.81, 6.73, 8.0], [7.25, 6.02, 5.5], [4.27, 0.68, 0.53], [1.15, 1.63, 8.1], [8.07, 4.78, 5.91], [3.4, 0.42, 5.46], [4.55, 4.99, 2.32], [5.6, 0.12, 0.79], [6.13, 4.06, 0.55], [7.65, 7.05, 1.73], [7.61, 2.85, 1.82], [6.47, 0.61, 1.73], [4.42, 6.17, 3.26], [1.57, 7.94, 7.07], [7.29, 0.03, 5.71], [0.89, 7.28, 5.81], [6.47, 1.82, 8.15], [5.8, 1.14, 2.9], [7.8, 0.0, 1.33], [4.91, 4.14, 8.19], [0.53, 2.92, 7.6], [7.59, 0.43, 4.39], [2.5, 6.76, 0.93], [3.3, 2.72, 6.99], [0.05, 8.31, 3.67], [6.46, 2.61, 4.72], [5.42, 4.49, 5.71], [6.38, 0.32, 8.08], [1.86, 0.43, 2.02], [2.18, 0.53, 4.54], [0.48, 6.07, 8.2], [6.43, 6.37, 1.1], [4.8, 2.26, 2.43], [0.56, 4.95, 2.14], [2.01, 7.48, 2.07], [8.22, 2.07, 2.86], [5.49, 6.56, 7.22], [7.84, 6.94, 7.67], [7.97, 2.42, 6.69], [5.74, 3.85, 4.32], [5.41, 8.17, 7.14], [7.2, 6.04, 4.04], [2.47, 1.03, 3.21], [5.77, 0.27, 5.84], [6.63, 6.16, 8.08], [5.03, 8.47, 3.45], [4.71, 8.23, 4.86]], "H": [[1.96, 4.74, 6.89], [1.17, 6.24, 5.82], [4.35, 4.44, 5.75], [1.12, 4.08, 1.82], [3.96, 2.91, 4.95], [3.64, 0.27, 1.31], [3.46, 3.71, 6.58]]}}, "density": {"method": "It's an input.", "g_per_cm3": 3.06}, "pressure": {"method": "The static pressure at that density, in r²SCAN+rVV10 by our DFT code.", "known_error": "It was within 1.5 GPa of VASP's in 19 films. It depends on the quench, and isn't a prediction of a deposited film's stress.", "caution": "Some of these results are doubtful; see the notes after them.", "gpa": 26.0, "notes_on_the_results": {"caution": ["At this density the quenched network is strongly compressed, so the values below aren't those of a film that is free of stress."]}}, "thermal_conductivity": {"method": "Calculated by the harmonic theory of Allen and Feldman, in r²SCAN+rVV10 without spin, by our plane-wave PAW DFT code. That relaxed the cell's atoms again at its volume, to 0.003 eV/Å, and found its force constants by perturbation theory, at 500 eV and the k-point (¼, ¼, ¼). They were interpolated to 4×4×4 wavevectors. The long-ranged forces of the Born charges are left out in this cell, where the filled and empty levels at that k-point, which may be a defect's, lie within 0.5 eV, and the levels there are smeared by 0.05 eV. A mode's diffusivity sums its couplings to the others by the heat flux, and we gave that sum's delta function a Gaussian's standard deviation of 2.8 meV, which is four spacings of the lower half of the modes. The modes have Bose–Einstein statistics, and the structure is frozen at every temperature. Anharmonicity, the long free paths of sound waves, any electrons' heat and a film's interfaces are left out.", "known_error": "It failed its check, and can read far too low. For 17 films of silicon nitride, silicon and carbon at room temperature, it gave a median 0.7 of the measured value, and 0.4 to 1.0 for eight in ten. It told them apart no better than one constant does. Hydrogenated silicon came out at a third of the measured value, and a bulk diamond-like carbon at under a tenth. Three carbon films read 0.8 to 1.5 at room temperature, and 0.4 to 0.9 at 100 K.", "cautions": ["Some of these results are doubtful; see the notes after them."], "at_300_k_w_per_m_k": 2.05, "along_x_y_and_z_at_300_k_w_per_m_k": [1.74, 2.1, 2.3], "by_temperature_w_per_m_k": {"100 K": 0.424, "150 K": 0.842, "200 K": 1.29, "250 K": 1.69, "300 K": 2.05, "400 K": 2.57, "500 K": 2.92, "600 K": 3.15}, "notes_on_the_results": {"cautions": ["In this cell, halving or doubling the Gaussian changes the value at 300 K by 12%.", "In this cell, halving or doubling the Gaussian changes the value at 100 K by 42%."]}}, "run_times": ["r²SCAN+rVV10 relaxation, perturbation theory and Allen–Feldman sums in our DFT code (104 atoms): 242 s on 16 vCPUs (AMD EPYC)."]}